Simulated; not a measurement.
{"material": "amorphous SiO₂/largely crystalline HfO₂ with an oxide layer of 75% Ti and 25% Lu", "family": "dipole layers between amorphous silica and largely crystalline hafnia", "design": {"dopant": "Ti", "codopant": "Lu", "share": 25}, "added_cations_1e14_per_cm2": {"Lu": 1.81, "Ti": 5.44}, "method": "Learned potentials made this structure. NEP89 quenched the two films, and PET-MAD relaxed them, and then, with every mass set to 25 u, melted the middle of the stack at 5000 K, held it at 3200 K for 4.5 ps, cooled it to 1400 K in 9 ps and then to 100 K, and relaxed it. r²SCAN at 500 eV (PAW, Γ point, dipole correction) then relaxed it for up to 12 steps, towards 0.12 eV/Å. Atoms tagged 0 stayed where the potentials put them, and those tagged 2 moved as one body. The undoped stacks' and crystalline oxides' values were calculated beforehand in the DFT code, with the same PAW files. A threshold shift is the vacuum step of a blank, which is the same stack with a layer of HfO₂, less this stack's.", "check_against_measurements": "This method missed its check: for six elements, differences between mean shifts were 0.32 V off, where 0.25 was allowed and predicting no change gives 0.44. That supports a large change's direction, and not its size. The other quantities are unchecked. No measured shift was compared for Lu. Measured with Ti alone, in other stacks: about +0.25 V for 1 nm of its oxide (Maeng et al., Applied Physics Letters 96, 082905, 2010).", "limits": "There is no silicon channel, gate metal or fixed charge, and the layer was put at the interface by hand. The potentials have no explicit long-range electrostatics. PET-MAD's energies favour large dipoles more than r²SCAN's do, so it probably exaggerates differences between layers. The slab's free faces can set its gap. The melt's height is fixed by an assumed volume for each oxide, which the added thickness mostly repeats.", "note": "This is one small glass. Its step scatters from glass to glass by 0.6 to 1.2 V, depending on the layer, so only the mean of many is a prediction. A state's shares are as the DFT code divides it among the atoms, and another division would give other shares.", "zero_of_the_shifts": "The blank only adds HfO₂ to HfO₂, which should shift nothing, yet its vacuum step lies 0.26 ± 0.05 V from that of the stack with no layer, for an unknown cause. So the zero of these shifts is unsure by about that much, and those from the blank were mostly more negative than the measured ones. This layer's mean shift is negative from the blank and positive from the stack with no layer, so the calculation doesn't show which way it moves a threshold.", "threshold_shift_of_all_cells_V": {"mean": -0.099, "standard_error": 0.064, "cells": 126, "mean_from_the_stack_with_no_layer": 0.167}, "r2SCAN": {"vacuum_step_hafnia_less_silica_eV": -1.699, "slab_gap_eV": 3.368, "highest_filled_state_shares": {"Si": 0.0, "O": 0.93, "Hf": 0.01, "Lu": 0.01, "Ti": 0.04}, "lowest_empty_state_shares": {"Si": 0.01, "O": 0.21, "Hf": 0.01, "Lu": 0.01, "Ti": 0.76}, "threshold_shift_V": -0.214, "largest_force_left_eV_per_angstrom": 0.094, "dopants": {"Lu": {"effective_coordination_number": 5.16, "oxygen_bond_angstrom": 2.172, "share_of_its_oxygens_on_Si": 0.33, "share_of_its_oxygens_on_Hf": 0.5}, "Ti": {"effective_coordination_number": 4.45, "oxygen_bond_angstrom": 1.875, "share_of_its_oxygens_on_Si": 0.35, "share_of_its_oxygens_on_Hf": 0.48}}, "Si_O_Si_bridges": 41, "oxygens_on_one_Si": 14, "O_O_bonds": 0}, "structure_from_the_learned_potentials": {"cell_angstrom": [10.5, 10.5, 29.0], "elements": "Si Si O O O O Si Si O Si Si Si O O Si O O O O O Si Si Si O Si Si O O Si Si O Si O O O O O Si Si O O O O O O O O O O O Si O Si O O O Si O O O Si O O O O O O O O Si Si O O O O O O O O Hf Hf O Hf Hf O O Hf O O Hf Hf O O O Hf O O O O O O O Hf O O Hf Hf Hf Hf O O Hf Hf O O O Hf Hf O O O O O O Hf O O Hf Hf O O O O Hf O O Hf O O O Hf O Hf O Lu Ti O O O O O O Ti Lu Ti Ti O O O Ti Ti O O O O O O", "tags": "01010001011101111101010101100000111011110001101110110101101000011001101012222211222222211221121212121111111222211221222111212212121221111122111111111111111111111111111", "positions_angstrom": [[0.085, 1.847, 6.327], [1.05, 8.148, 9.376], [5.733, 1.923, 8.99], [9.884, 2.781, 12.377], [9.48, 2.924, 5.696], [9.494, 8.159, 6.267], [8.336, 3.964, 6.323], [2.364, 8.451, 12.169], [6.788, 7.422, 6.037], [3.266, 3.256, 11.533], [6.895, 1.906, 10.175], [2.914, 0.864, 13.352], [6.843, 3.628, 5.748], [3.792, 4.392, 12.539], [5.132, 7.484, 11.178], [1.684, 3.376, 11.286], [5.684, 5.968, 11.172], [9.113, 7.185, 13.812], [8.656, 5.58, 6.218], [8.042, 9.274, 15.595], [0.212, 9.227, 6.618], [0.134, 3.728, 11.34], [4.4, 2.756, 8.595], [7.413, 5.071, 12.936], [8.275, 7.118, 6.699], [8.673, 7.257, 9.818], [1.603, 8.785, 10.778], [4.267, 8.167, 5.256], [3.259, 9.254, 6.006], [3.869, 7.798, 8.374], [1.657, 8.867, 5.895], [5.261, 3.991, 6.009], [6.868, 0.544, 11.15], [8.115, 5.903, 10.509], [1.559, 7.427, 13.147], [4.216, 2.88, 5.384], [3.728, 7.468, 12.058], [7.378, 9.528, 11.598], [7.031, 5.024, 11.376], [3.828, 3.315, 9.99], [1.594, 2.156, 5.778], [10.28, 0.24, 6.131], [2.362, 7.375, 8.802], [4.778, 7.987, 9.687], [2.802, 9.82, 12.843], [8.092, 7.309, 8.319], [8.352, 1.657, 9.493], [3.57, 1.771, 12.164], [6.865, 3.439, 10.865], [3.715, 9.208, 7.576], [4.976, 1.451, 15.633], [8.216, 8.68, 10.478], [5.203, 6.975, 5.935], [4.273, 5.6, 15.857], [8.313, 3.641, 7.903], [8.292, 9.48, 12.939], [8.968, 8.795, 14.264], [0.012, 2.103, 7.929], [10.299, 7.198, 9.746], [4.516, 6.73, 7.375], [3.172, 1.799, 6.055], [5.078, 5.465, 5.309], [3.427, 1.845, 7.666], [10.499, 5.323, 11.738], [10.006, 3.69, 9.871], [3.462, 0.288, 5.499], [4.916, 3.97, 7.621], [8.939, 2.429, 16.306], [6.053, 8.61, 11.873], [9.313, 2.744, 8.797], [5.297, 4.395, 16.163], [0.502, 9.185, 8.237], [2.705, 0.931, 18.126], [4.218, 4.3, 21.932], [1.741, 2.545, 23.689], [4.55, 6.05, 23.743], [9.8, 2.543, 23.744], [1.741, 6.047, 23.69], [9.148, 5.908, 16.209], [9.352, 9.612, 18.551], [3.107, 9.547, 22.216], [6.99, 9.548, 23.688], [5.695, 7.796, 23.318], [0.444, 4.292, 23.319], [4.218, 0.798, 21.932], [1.69, 7.798, 21.731], [0.443, 7.793, 23.318], [0.353, 6.195, 19.725], [7.853, 0.579, 17.911], [0.446, 0.793, 23.319], [8.358, 9.546, 22.216], [0.937, 3.211, 15.807], [5.427, 5.93, 19.909], [9.47, 0.794, 21.931], [3.902, 2.573, 18.322], [6.94, 7.793, 21.731], [5.211, 9.136, 16.349], [1.741, 9.545, 23.689], [2.794, 9.614, 19.983], [6.992, 6.048, 23.691], [0.328, 2.661, 19.791], [3.061, 7.752, 18.208], [6.67, 4.26, 19.636], [6.738, 4.379, 15.506], [5.514, 2.411, 19.565], [1.55, 7.875, 19.641], [1.397, 4.414, 19.611], [3.106, 6.049, 22.216], [5.693, 0.796, 23.319], [4.549, 9.546, 23.743], [6.988, 2.545, 23.688], [3.841, 9.673, 17.786], [10.353, 2.39, 14.28], [9.801, 6.044, 23.741], [1.69, 4.296, 21.733], [3.947, 0.798, 14.615], [8.357, 2.543, 22.217], [8.357, 6.044, 22.216], [4.547, 2.55, 23.744], [8.013, 9.577, 20.117], [2.848, 2.57, 20.081], [9.186, 0.796, 14.461], [9.468, 4.292, 21.932], [8.065, 2.412, 20.015], [3.107, 2.548, 22.216], [6.94, 0.795, 21.732], [1.426, 6.507, 16.028], [5.692, 4.297, 23.32], [9.367, 2.671, 18.296], [6.937, 4.298, 21.733], [8.043, 4.265, 18.27], [1.69, 0.798, 21.731], [9.468, 7.795, 21.929], [6.625, 7.712, 19.602], [10.47, 9.022, 14.882], [2.826, 6.055, 20.081], [6.689, 0.713, 19.595], [2.829, 4.324, 18.147], [4.219, 7.798, 21.93], [9.8, 9.544, 23.743], [1.384, 0.823, 19.655], [0.251, 9.529, 20.001], [4.07, 6.013, 18.362], [5.527, 9.555, 19.253], [9.237, 6.113, 18.291], [0.154, 6.062, 13.302], [0.089, 4.379, 17.91], [4.456, 3.0, 15.9], [7.956, 6.118, 20.076], [2.446, 9.375, 16.32], [1.486, 1.412, 13.787], [9.664, 4.574, 14.342], [8.068, 0.899, 15.818], [3.317, 5.873, 13.872], [1.084, 8.291, 16.136], [6.632, 8.103, 16.408], [10.404, 0.785, 18.156], [4.951, 1.011, 17.23], [5.759, 7.092, 17.815], [0.373, 4.88, 15.907], [7.919, 5.555, 14.681], [7.998, 8.04, 18.057], [6.479, 1.367, 15.098], [5.365, 4.291, 17.841], [1.455, 5.023, 14.058], [0.213, 8.202, 17.839], [6.727, 6.983, 15.039]]}, "structure_after_r2SCAN": {"cell_angstrom": [10.5, 10.5, 29.0], "elements": "Si Si O O O O Si Si O Si Si Si O O Si O O O O O Si Si Si O Si Si O O Si Si O Si O O O O O Si Si O O O O O O O O O O O Si O Si O O O Si O O O Si O O O O O O O O Si Si O O O O O O O O Hf Hf O Hf Hf O O Hf O O Hf Hf O O O Hf O O O O O O O Hf O O Hf Hf Hf Hf O O Hf Hf O O O Hf Hf O O O O O O Hf O O Hf Hf O O O O Hf O O Hf O O O Hf O Hf O Lu Ti O O O O O O Ti Lu Ti Ti O O O Ti Ti O O O O O O", "tags": "01010001011101111101010101100000111011110001101110110101101000011001101012222211222222211221121212121111111222211221222111212212121221111122111111111111111111111111111", "positions_angstrom": [[0.085, 1.847, 6.327], [1.039, 8.144, 9.36], [5.733, 1.923, 8.99], [9.767, 2.899, 12.319], [9.48, 2.924, 5.696], [9.494, 8.159, 6.267], [8.336, 3.964, 6.323], [2.273, 8.507, 12.144], [6.788, 7.422, 6.037], [3.19, 3.258, 11.497], [6.879, 1.936, 10.169], [2.743, 0.916, 13.33], [6.843, 3.628, 5.748], [3.703, 4.406, 12.497], [5.072, 7.513, 11.167], [1.611, 3.42, 11.269], [5.588, 5.988, 11.142], [8.892, 7.264, 13.752], [8.656, 5.58, 6.218], [7.841, 9.385, 15.543], [0.212, 9.227, 6.618], [0.074, 3.81, 11.295], [4.4, 2.756, 8.595], [7.261, 5.108, 12.916], [8.275, 7.118, 6.699], [8.649, 7.274, 9.82], [1.568, 8.844, 10.737], [4.267, 8.167, 5.256], [3.259, 9.254, 6.006], [3.869, 7.798, 8.374], [1.657, 8.867, 5.895], [5.261, 3.991, 6.009], [6.797, 0.562, 11.108], [8.054, 5.944, 10.529], [1.435, 7.482, 13.087], [4.216, 2.88, 5.384], [3.647, 7.533, 12.029], [7.305, 9.559, 11.55], [6.942, 5.054, 11.345], [3.785, 3.304, 9.975], [1.594, 2.156, 5.778], [10.28, 0.24, 6.131], [2.362, 7.375, 8.802], [4.77, 8.028, 9.677], [2.674, 9.86, 12.863], [8.092, 7.309, 8.319], [8.359, 1.684, 9.537], [3.45, 1.78, 12.148], [6.816, 3.473, 10.844], [3.715, 9.208, 7.576], [4.746, 1.615, 15.591], [8.185, 8.697, 10.476], [5.203, 6.975, 5.935], [3.992, 5.762, 15.766], [8.313, 3.641, 7.903], [8.183, 9.603, 12.906], [8.761, 8.864, 14.226], [0.012, 2.103, 7.929], [10.279, 7.211, 9.753], [4.516, 6.73, 7.375], [3.172, 1.799, 6.055], [5.078, 5.465, 5.309], [3.427, 1.845, 7.666], [10.447, 5.399, 11.71], [9.996, 3.761, 9.813], [3.462, 0.288, 5.499], [4.916, 3.97, 7.621], [8.612, 2.619, 16.236], [6.006, 8.617, 11.869], [9.313, 2.744, 8.797], [5.014, 4.56, 16.09], [0.502, 9.185, 8.237], [2.358, 1.084, 18.027], [3.731, 4.499, 21.822], [1.255, 2.744, 23.579], [4.064, 6.249, 23.633], [9.314, 2.742, 23.634], [1.255, 6.246, 23.58], [8.875, 6.05, 16.128], [8.945, 9.789, 18.452], [2.621, 9.746, 22.106], [6.504, 9.748, 23.578], [5.209, 7.995, 23.208], [-0.043, 4.491, 23.209], [3.731, 0.997, 21.822], [1.203, 7.997, 21.621], [-0.044, 7.993, 23.208], [-0.066, 6.376, 19.639], [7.483, 0.771, 17.814], [-0.04, 0.992, 23.209], [7.872, 9.745, 22.106], [0.689, 3.307, 15.8], [4.984, 6.137, 19.785], [8.984, 0.994, 21.821], [3.504, 2.755, 18.231], [6.454, 7.992, 21.621], [4.949, 9.384, 16.235], [1.255, 9.744, 23.579], [2.344, 9.801, 19.915], [6.505, 6.248, 23.581], [-0.101, 2.826, 19.711], [2.672, 7.969, 18.121], [6.247, 4.463, 19.53], [6.475, 4.558, 15.487], [5.079, 2.618, 19.503], [1.13, 8.061, 19.536], [0.993, 4.588, 19.502], [2.62, 6.248, 22.106], [5.206, 0.995, 23.209], [4.063, 9.745, 23.633], [6.501, 2.744, 23.578], [3.51, 9.855, 17.636], [10.198, 2.491, 14.214], [9.314, 6.243, 23.631], [1.204, 4.496, 21.623], [3.704, 0.897, 14.64], [7.87, 2.742, 22.107], [7.871, 6.243, 22.106], [4.061, 2.749, 23.634], [7.575, 9.78, 20.002], [2.401, 2.763, 19.96], [9.014, 0.933, 14.437], [8.981, 4.491, 21.822], [7.619, 2.593, 19.913], [2.621, 2.748, 22.106], [6.453, 0.995, 21.622], [1.136, 6.601, 16.1], [5.206, 4.497, 23.21], [8.952, 2.841, 18.236], [6.451, 4.497, 21.623], [7.649, 4.449, 18.189], [1.204, 0.998, 21.621], [8.982, 7.994, 21.819], [6.185, 7.901, 19.487], [10.269, 9.078, 14.808], [2.394, 6.244, 19.956], [6.255, 0.912, 19.459], [2.443, 4.506, 18.033], [3.732, 7.997, 21.82], [9.314, 9.743, 23.633], [0.977, 0.995, 19.534], [-0.188, 9.712, 19.908], [3.656, 6.209, 18.225], [5.102, 9.733, 19.165], [8.843, 6.289, 18.209], [-0.014, 6.146, 13.276], [-0.297, 4.525, 17.844], [4.204, 3.166, 15.771], [7.512, 6.311, 19.97], [2.158, 9.527, 16.189], [1.307, 1.489, 13.71], [9.48, 4.691, 14.292], [7.834, 1.06, 15.744], [3.154, 5.927, 13.743], [0.821, 8.389, 16.118], [6.32, 8.276, 16.302], [10.018, 0.953, 18.045], [4.669, 1.226, 17.204], [5.346, 7.302, 17.684], [0.114, 4.977, 15.886], [7.69, 5.688, 14.634], [7.598, 8.205, 17.959], [6.237, 1.519, 15.031], [4.988, 4.474, 17.758], [1.279, 5.138, 14.083], [-0.166, 8.378, 17.759], [6.475, 7.137, 14.949]]}, "run_times": ["melt and quench of 2 cells with the learned potential PET-MAD, 64 runs (167 atoms): 2,076 to 5,847 s each on 4 vCPUs (AMD EPYC, Intel Xeon).", "r²SCAN relaxation, 128 runs (167 atoms): 122 to 1,165 s each on 16 vCPUs (AMD EPYC, Intel Xeon).", "HSE06 single point, 4 runs (167 atoms): 754 to 1,381 s each on 16 vCPUs (Intel Xeon)."]}